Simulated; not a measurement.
{"formula": "BaAuInGa2", "space_group": "Imm2", "property": "Bader charges", "method": {"name": "r²SCAN, with Bader's analysis of the density", "program": "our DFT code", "known_error": "In our tests on over 100 crystals, our DFT code's and VASP's mean charges of an element differed by 0.01 e in the median, and by about 0.3 e at most, in perchlorates, where our DFT code's match a calculation with all the electrons."}, "notes": ["Sites are numbered by element in the order of the structure's list, and are given only where an element's atoms differ by 0.05 e or more.", "A Bader charge is not an oxidation state: in a salt it's usually smaller, and in an alloy it also counts how the atoms share the space.", "Our own script averages the atoms' charges, and gives any maximum of the density on a bond between two like atoms of a non-metal or metalloid to those atoms.", "Electrons between the atoms, as in an electride, count as an atom's unless the density has a maximum there.", "The values leave out spin–orbit coupling."], "structure": {"cell": {"a": 4.588, "b": 4.624, "c": 11.459}, "sites": [["Ba", "2a", 0, 0, 0], ["Au", "2a", 0, 0, 0.3802], ["In", "2b", 0, 0.5, 0.2463], ["Ga", "2a", 0, 0, 0.6083], ["Ga", "2b", 0, 0.5, 0.7502]], "relaxed_in": "r²SCAN", "starting_structure": "a calculated one from the Alexandria database"}, "values": {"mean_charges_e": {"Ba": 1.27, "Au": -1.12, "In": 0.15, "Ga": -0.15}, "charges_of_unlike_sites_e": {"Ga1": -0.29, "Ga2": -0.01}, "mean_basin_volumes_Å3": {"Ba": 26.5, "Au": 28.4, "In": 23.4, "Ga": 21.6}}, "ground_state": {"method": "r²SCAN", "program": "our DFT code", "energy_above_hull_meV_per_atom": 24, "magnetic_order": "none"}, "run_times": {"this_property": ["Our DFT code, r²SCAN single point with Bader charges (5 atoms, 864 k-points): 45 s on 4 vCPUs (AMD EPYC)."]}}